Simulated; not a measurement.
{"formula": "Ti2Ni3Al", "space_group": "Cmmm", "property": "Bader charges", "method": {"name": "r²SCAN, with Bader's analysis of the density", "program": "our DFT code", "known_error": "In our tests on over 100 crystals, our DFT code's and VASP's mean charges of an element differed by 0.01 e in the median, and by about 0.3 e at most, in perchlorates, where our DFT code's match a calculation with all the electrons."}, "notes": ["Sites are numbered by element in the order of the structure's list, and are given only where an element's atoms differ by 0.05 e or more.", "A Bader charge is not an oxidation state: in a salt it's usually smaller, and in an alloy it also counts how the atoms share the space.", "Our own script averages the atoms' charges, and gives any maximum of the density on a bond between two like atoms of a non-metal or metalloid to those atoms.", "Electrons between the atoms, as in an electride, count as an atom's unless the density has a maximum there."], "structure": {"cell": {"a": 4.15, "b": 12.528, "c": 2.988}, "sites": [["Ti", "4i", 0, 0.3378, 0], ["Ni", "2c", 0.5, 0, 0.5], ["Ni", "4j", 0, 0.1768, 0.5], ["Al", "2a", 0, 0, 0]], "relaxed_in": "r²SCAN", "starting_structure": "a calculated one from the Alexandria database"}, "values": {"mean_charges_e": {"Ti": 1.4, "Ni": -1.37, "Al": 1.31}, "charges_of_unlike_sites_e": {"Ni1": -1.61, "Ni2": -1.25}, "mean_basin_volumes_Å3": {"Ti": 9.5, "Ni": 16.6, "Al": 8.8}}, "ground_state": {"method": "r²SCAN", "program": "our DFT code", "energy_above_hull_meV_per_atom": 96, "magnetic_order": "none"}, "run_times": {"this_property": ["Our DFT code, r²SCAN single point with Bader charges (6 atoms, 1,056 k-points): 34 s on 4 vCPUs (Intel Xeon)."]}}